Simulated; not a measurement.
{"formula": "Na2YScS4", "space_group": "P2/m", "property": "Bader charges", "method": {"name": "r²SCAN, with Bader's analysis of the density", "program": "our DFT code", "known_error": "In our tests on over 100 crystals, our DFT code's and VASP's mean charges of an element differed by 0.01 e in the median, and by about 0.3 e at most, in perchlorates, where our DFT code's match a calculation with all the electrons."}, "notes": ["A Bader charge is not an oxidation state: in a salt it's usually smaller, and in an alloy it also counts how the atoms share the space.", "Our own script averages the atoms' charges, and gives any maximum of the density on a bond between two like atoms of a non-metal or metalloid to those atoms.", "The remaining notes are on the crystal's structure and ground state.", "The gap in r²SCAN is typically 20 to 30% too narrow, by our tests."], "structure": {"cell": {"a": 6.706, "b": 3.871, "c": 6.964, "beta": 108.71}, "sites": [["Na", "1a", 0, 0, 0], ["Na", "1e", 0.5, 0.5, 0], ["Y", "1f", 0, 0.5, 0.5], ["Sc", "1g", 0.5, 0, 0.5], ["S", "2m", 0.2534, 0, 0.7256], ["S", "2n", 0.2708, 0.5, 0.2802]], "relaxed_in": "r²SCAN", "starting_structure": "a calculated one from the Alexandria database"}, "values": {"mean_charges_e": {"Na": 0.87, "Y": 2.02, "Sc": 1.9, "S": -1.41}, "mean_basin_volumes_Å3": {"Na": 9.2, "Y": 14.0, "Sc": 10.4, "S": 32.1}}, "ground_state": {"method": "r²SCAN", "program": "our DFT code", "energy_above_hull_meV_per_atom": 13, "magnetic_order": "none"}, "run_times": {"this_property": ["Our DFT code, r²SCAN single point with Bader charges (8 atoms, 240 k-points): 20 s on 4 vCPUs (Intel Xeon)."]}}